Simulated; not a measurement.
{"formula": "Zr2Fe3Rh", "space_group": "P6_3/mmc", "property": "altermagnetism and spin splitting", "method": {"name": "r²SCAN", "program": "dft", "known_error": "Its classing of a given order agreed with a second analysis for all 137 antiferromagnets in our tests, so it is as sure as the calculated order and structure."}, "notes": ["The remaining notes are on the crystal's structure and ground state.", "r²SCAN puts the magnetic metals Cr, Fe and Co too low in energy beside many of their compounds, so one that has been made can seem unstable, most of all where that element is among its competing phases.", "r²SCAN can give a metal moments that are too large, or that the real one lacks, and can choose the wrong order."], "values": {"is_altermagnet": false, "largest_spin_moment_within_a_sphere_μB": 2.58, "best_other_order_less_best_altermagnet_meV_per_magnetic_atom": -274}, "structure": {"cell": {"a": 4.996, "c": 8.451}, "sites": [["Zr", "4f", "1/3", "2/3", 0.064], ["Fe", "6h", 0.8278, 0.6556, 0.25], ["Rh", "2a", 0, 0, 0]], "relaxed_in": "r²SCAN", "starting_structure": "a calculated one from the Alexandria database"}, "ground_state": {"method": "r²SCAN", "program": "dft", "energy_above_hull_meV_per_atom": 71, "magnetic_order": "antiferromagnetic"}, "notes_on_the_results": {"notes": ["In the calculated order, spins are parallel out to 4.33 Å, and opposed in all of the Fe–Fe pairs at 4.48 Å and in none at 5.00 Å. The real crystal's pattern can be another.", "It isn't an altermagnet, since an inversion takes one spin's atoms to the other's, which makes the two spins' bands the same at every k-point. Of the orders that were searched, the best altermagnet lies 274 meV per Fe higher. That compares the best order of each sort on the structure and k-points of the search's rougher runs, and so leaves out what each gains by relaxing."]}}